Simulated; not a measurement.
{"formula": "LaYGe2", "space_group": "Amm2", "property": "orbital make-up of the electronic states", "method": {"name": "r²SCAN, with Löwdin's projections of the states", "program": "our DFT code", "known_error": "In our tests on 61 crystals, our DFT code and VASP agreed within 0.05 eV on a centre and 1 point on a share nine times in ten, but another choice of orbitals often changes a share by 10 to 60% of itself, and typically moves a centre by 0.1 eV, or by 0.3 for an early metal's d and 0.7 for a metal's p."}, "notes": ["Our DFT code projects the states on free atoms' orbitals, made orthogonal by Löwdin's method, and our own script averages over energy, so counts and shares are approximate.", "A shell's centre is the mean energy of the middle 80% of its filled states, over all its element's atoms, and its marks are the means around their 10% and 90% points. Its count includes its share of the bonds, so a formally empty shell has one too.", "Energies are from the Fermi level, and states are counted down to −12 eV, or −17 for La 5d, Y 4d, Ge 4s and Ge 4p. A shell may have gaps between its marks, so its centre is a mean and needn't be a level. Weight in a distant band can pull a mark far out, and the centre too.", "Densities of states are of both spins, and are converged to about 5%, except beside narrow peaks and in dips. Those at the Fermi level are averaged over about 0.1 eV, so beside a steep edge they take in its tail.", "The rest of the states lies in shells that aren't named, such as most elements' outer s, or in no orbital, as between the atoms. Most metals' empty p shells aren't projected on, so their neighbours' counts and shares take in part of that weight.", "The d shells of La and Y are wide enough to take in part of the neighbours' states, so their weight in the filled states and at the Fermi level can be too high.", "The f shell of La is empty in the free atom, so its count is mixed in from other states, and its weight in the filled states and at the Fermi level depends much on the projection."], "caution": "The crystal's structure or ground state is in some doubt; see the notes after the results.", "values": {"filled_shells": {"La 5d": {"electrons_per_atom": 2.3, "centre_eV": -2.14, "lower_mark_eV": -7.2, "upper_mark_eV": -0.3}, "La 4f": {"electrons_per_atom": 0.1, "centre_eV": -1.77, "lower_mark_eV": -5.3, "upper_mark_eV": -0.2}, "Y 4d": {"electrons_per_atom": 2.0, "centre_eV": -1.91, "lower_mark_eV": -6.9, "upper_mark_eV": -0.2}, "Ge 4s": {"electrons_per_atom": 1.3, "centre_eV": -8.53, "lower_mark_eV": -10.3, "upper_mark_eV": -5.8}, "Ge 4p": {"electrons_per_atom": 2.8, "centre_eV": -2.59, "lower_mark_eV": -5.6, "upper_mark_eV": -1.1}}, "states_at_the_fermi_level_per_eV_per_atom": 0.55, "mean_states_per_eV_per_atom_in_ranges_from_the_fermi_level": {"−1.5 to 0 eV": 0.44, "−0.3 to 0 eV": 0.59, "0 to 0.3 eV": 0.64, "0 to 1.5 eV": 0.59}, "shares_at_the_fermi_level_percent": {"Y 4d": 37, "La 5d": 33, "Ge 4p": 20, "La 4f": 3, "Ge 4s": 1, "the rest": 5}, "states_at_the_fermi_level_per_eV_per_atom_of_its_element": {"La 5d": 0.73, "La 4f": 0.071, "Y 4d": 0.82, "Ge 4s": 0.014, "Ge 4p": 0.22}}, "structure": {"cell": {"a": 4.057, "b": 4.448, "c": 11.098}, "sites": [["La", "2a", 0, 0, 0], ["Y", "2b", 0.5, 0, 0.2757], ["Ge", "2a", 0, 0, 0.7243], ["Ge", "2b", 0.5, 0, 0.5636]], "relaxed_in": "r²SCAN", "starting_structure": "a calculated one from the Alexandria database"}, "ground_state": {"method": "r²SCAN", "program": "our DFT code", "energy_above_hull_meV_per_atom": 50, "magnetic_order": "ferromagnetic", "kind_of_order_is_decided_in_this_method": false}, "notes_on_the_results": {"notes": ["Within 1.5 eV of the Fermi level the density of states, per eV and atom and averaged over about 0.1 eV, is highest (0.81) at the upper end of that range. Within 1.5 eV of the Fermi level it is lowest (0.23) at −1.30 eV.", "The remaining notes are on the crystal's structure and ground state.", "The magnetic order is undecided, since a rougher run with opposed spins, which are slight within the atomic spheres, ended near or below parallel spins and wasn't followed up. DFT often gives a metal weak moments that the real one lacks, so this one's may not be real."]}, "run_times": {"this_property": ["Our DFT code, r²SCAN single point with density of states, 2 runs (4 atoms, 16×16×16 k-mesh for the density of states, spin-polarised): 73 s (9×9×9 k-mesh) and 1.9 min (13×13×13 k-mesh) on 16 vCPUs (AMD EPYC)."]}}